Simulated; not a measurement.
{"formula": "CrF5", "space_group": "Pnma", "property": "band gap", "method": {"name": "HSE06, without phonons or spin–orbit coupling", "program": "dft", "known_error": "In our tests on 44 magnetic insulators of 3d metals, HSE06 missed the measured gap, mostly an edge of absorption, by 0.7 eV on average, and was usually too wide."}, "notes": ["Excitations within a partly filled d shell can absorb light far below this gap.", "Coordinates of k are in the reciprocal axes of the conventional cell.", "The remaining notes are on the crystal's structure and ground state.", "r²SCAN+U+rVV10 can choose the wrong magnetic order, or give one to a crystal that really has none."], "caution": "The crystal's structure or ground state is in some doubt; see the notes after the results.", "values": {"band_gap_eV": 3.09, "gap_type": "indirect, but nearly direct", "valence_top_at": "zone-boundary point k = (0.5, 0.5, 0.5)", "conduction_bottom_at": "zone-boundary point k = (0.5, 0, 0)", "least_direct_gap_eV": 3.1, "least_direct_gap_at": "zone-boundary point k = (0.5, 0, 0)", "sizes_of_the_largest_moments_within_atomic_spheres_μB": {"Cr": 0.83}}, "structure": {"cell": {"a": 5.31, "b": 7.984, "c": 7.598}, "sites": [["Cr", "4c", 0.2636, 0.25, 0.077], ["F", "4c", 0.0854, 0.25, 0.3012], ["F", "4c", 0.4272, 0.25, 0.8843], ["F", "4c", 0.4816, 0.25, 0.53], ["F", "8d", 0.2242, 0.5401, 0.614]], "relaxed_in": "r²SCAN+U+rVV10 (U = 1 eV on Cr)", "starting_structure": "a guess, made by putting other elements into another crystal's structure, and relaxing or resizing it with learned potentials"}, "ground_state": {"method": "r²SCAN+U+rVV10", "program": "dft", "energy_above_hull_meV_per_atom": 15, "band_gap_eV": 1.06, "magnetic_order": "antiferromagnetic", "kind_of_order_is_decided_in_this_method": false}, "notes_on_the_results": {"notes": ["The remaining notes are on the crystal's structure and ground state.", "The crystal lies 15 meV per atom above another structure of this formula, one from the Materials Project in space group Pbcm.", "The magnetic order is undecided, since the lowest states are too close to rank with confidence.", "The gap depends on the order: in r²SCAN+U+rVV10 and on the same k-points, another state, with a net moment of 0.5 μB per formula unit, has a gap that is 0.07 eV narrower."]}, "run_times": {"this_property": ["HSE06 single point with band energies (24 atoms, 36 k-points, bands at 6 k-points, spin-polarised): 69 s on 16 vCPUs (Intel Xeon)."]}}